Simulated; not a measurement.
{"formula": "NaPmTe2", "space_group": "R-3m", "property": "orbital make-up of the electronic states", "method": {"name": "r²SCAN+rVV10, with Löwdin's projections of the states", "program": "our DFT code", "known_error": "In our tests on 61 crystals, our DFT code and VASP agreed within 0.05 eV on a centre and 1 point on a share nine times in ten, but another choice of orbitals often changes a share by 10 to 60% of itself, and typically moves a centre by 0.1 eV, or by 0.3 for an early metal's d and 0.7 for a metal's p."}, "notes": ["Our DFT code projects the states on free atoms' orbitals, made orthogonal by Löwdin's method, and our own script averages over energy, so counts and shares are approximate.", "A shell's centre is the mean energy of the middle 80% of its filled states, over all its element's atoms, and its marks are the means around their 10% and 90% points. Its count includes its share of the bonds, so a formally empty shell has one too.", "Energies are from the valence-band top, and states are counted down to −17 eV. A shell may have gaps between its marks, so its centre is a mean and needn't be a level. Weight in a distant band can pull a mark far out, and the centre too.", "The shares of the highest filled and the lowest empty state are means over any states that are degenerate with them. Those within 0.3 eV can differ, since a flatter band nearby can outweigh that state.", "The rest of the states lies in shells that aren't named, such as most elements' outer s, or in no orbital, as between the atoms. Most metals' empty p shells aren't projected on, so their neighbours' counts and shares take in part of that weight.", "The d shell of Pm is wide enough to take in part of the neighbours' states, so its weight in the filled states can be too high.", "These states are calculated without spin–orbit coupling, which would split Te 5p.", "The remaining notes are on the crystal's structure and ground state.", "Pm is calculated as trivalent, with its 4f electrons held in the core, so their moment and levels are left out. Its PAW file is pslibrary's, regenerated with an added f projector that was set by agreement with VASP.", "The gap in r²SCAN+rVV10 is typically 20 to 30% too narrow, by our tests.", "With spin–orbit coupling a gap in r²SCAN+rVV10 is usually too narrow, so it needn't be nearer the real one than the gap without.", "The ground state's values with spin–orbit coupling are our DFT code's without it, plus the changes that VASP finds in r²SCAN, since our DFT code can't add it with our PAW files that hold 4f electrons in the core."], "caution": "The crystal's structure or ground state is in some doubt; see the notes after the results.", "structure": {"cell": {"a": 4.487, "c": 22.311}, "sites": [["Na", "3a", 0, 0, 0], ["Pm", "3b", 0, 0, 0.5], ["Te", "6c", 0, 0, 0.2472]], "relaxed_in": "r²SCAN+rVV10", "starting_structure": "a calculated one from the Open Quantum Materials Database"}, "values": {"filled_shells": {"Pm 5d": {"electrons_per_atom": 1.9, "centre_eV": null, "lower_mark_eV": null, "upper_mark_eV": -1.1}, "Te 5s": {"electrons_per_atom": 1.7, "centre_eV": -10.13, "lower_mark_eV": -10.4, "upper_mark_eV": -9.7}, "Te 5p": {"electrons_per_atom": 4.8, "centre_eV": -1.69, "lower_mark_eV": -2.8, "upper_mark_eV": -0.7}}, "shares_within_0.3_eV_of_the_valence_band_top_percent": {"Te 5p": 95, "Pm 5d": 3, "the rest": 1}, "shares_within_0.3_eV_of_the_conduction_band_bottom_percent": {"Pm 5d": 82, "Te 5p": 9, "the rest": 9}, "shares_of_the_highest_filled_state_percent": {"Te 5p": 99, "the rest": 1}, "shares_of_the_lowest_empty_state_percent": {"Pm 5d": 84, "Te 5p": 7, "the rest": 9}}, "ground_state": {"method": "r²SCAN+rVV10", "program": "our DFT code", "energy_above_hull_meV_per_atom": 0, "magnetic_order_without_4f_moments": "none"}, "notes_on_the_results": {"notes": ["Part of Pm 5d lies far down, among the s bands, which pull its lower mark down to −8.1 eV, and can pull its centre too, which comes out at −2.35 eV, so neither is given as a value.", "The remaining notes are on the crystal's structure and ground state.", "The ground state's band edges weren't searched for again with spin–orbit coupling, so its gap with that may be too wide."]}, "run_times": {"this_property": ["Our DFT code, r²SCAN+rVV10 single point with density of states (4 atoms, 7×7×7 k-mesh, 15×15×15 k-mesh for the density of states): 15 s on 16 vCPUs (Intel Xeon)."]}}